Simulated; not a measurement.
{"series": "F on Si's site in Si, at each charge, as a scatterer of heat", "what_changes": "the charge", "about": "These values are gathered from the members' own records, and the series may have further members that aren't given here. A pair of members is compared in the methods that have both. The methods disagree on it if two put it in opposite orders, each by more than any stated margin, and it's otherwise too close to tell if one is within that margin. Signs are counted likewise. A percentage is null where the mean size is within the margin. Agreement between methods doesn't show that they're right.", "quantities": [{"quantity": "the thermal resistivity that 1e20 defects per cm³ add at 300 K, in m K/kW", "methods_and_checks": ["Each value is from VASP's force constants in that method, our T-matrix for one defect, and phono3py's Boltzmann equation, with our own sum over the three lowest branches. HSE06 and PBEsol take part of their force constants from r²SCAN, so the three aren't independent. Scattering by free carriers is left out, and for dopants that give them the measured added resistivity is typically four times r²SCAN's. For other impurities r²SCAN's is typically off by a factor of 1.6, either way. Both missed our pass mark of 1.5. Defects nearly always lower the conductivity, so the tally of signs says little here."], "members": [{"member": "a charge of +1", "note": "It's rough in r²SCAN and PBEsol, for a reason that its own record gives. In r²SCAN the guest has moved 0.9 Å off the site of the Si that it replaces, so it isn't a plain substitution.", "r²SCAN": 18.3, "PBEsol": 22.1}, {"member": "a charge of 0", "note": "It's rough in every method, for a reason that its own record gives. In r²SCAN the guest has moved 1.0 Å off the site of the Si that it replaces, so it isn't a plain substitution, and is more like an interstitial beside a vacancy.", "r²SCAN": 16.2, "HSE06": 15.8, "PBEsol": 21.7}], "agreement": {"all methods": {"on_each_member's_sign": {"agree": 2, "disagree": 0}, "on_each_pair's_order": {"agree": 1, "disagree": 0}}, "PBEsol against r²SCAN": {"on_each_member's_sign": {"agree": 2, "disagree": 0}, "on_each_pair's_order": {"agree": 1, "disagree": 0}, "mean_difference": 4.65, "mean_absolute_difference_as_percent_of_the_mean_size": 27.0, "mean_absolute_difference_in_changes_between_members_as_percent_of_their_mean_size": 81.0}}}, {"quantity": "the fall in the conductivity, as a mean over directions, at 300 K with 1e20 defects per cm³, in per cent", "methods_and_checks": ["Each value is from VASP's force constants in that method, our T-matrix for one defect, and phono3py's Boltzmann equation, with our own sum over the three lowest branches. HSE06 and PBEsol take part of their force constants from r²SCAN, so the three aren't independent. Scattering by free carriers is left out, and for dopants that give them the measured added resistivity is typically four times r²SCAN's. For other impurities r²SCAN's is typically off by a factor of 1.6, either way. Both missed our pass mark of 1.5. Defects nearly always lower the conductivity, so the tally of signs says little here."], "members": [{"member": "a charge of +1", "note": "It's rough in r²SCAN and PBEsol, for a reason that its own record gives. In r²SCAN the guest has moved 0.9 Å off the site of the Si that it replaces, so it isn't a plain substitution.", "r²SCAN": 74.4, "PBEsol": 73.8}, {"member": "a charge of 0", "note": "It's rough in every method, for a reason that its own record gives. In r²SCAN the guest has moved 1.0 Å off the site of the Si that it replaces, so it isn't a plain substitution, and is more like an interstitial beside a vacancy.", "r²SCAN": 72.0, "HSE06": 72.6, "PBEsol": 73.4}], "agreement": {"margin": 1.0, "all methods": {"on_each_member's_sign": {"agree": 2, "disagree": 0}, "on_each_pair's_order": {"agree": 0, "disagree": 0, "too_close_to_tell": 1}}, "PBEsol against r²SCAN": {"on_each_member's_sign": {"agree": 2, "disagree": 0}, "on_each_pair's_order": {"agree": 0, "disagree": 0, "too_close_to_tell": 1}, "mean_difference": 0.4, "mean_absolute_difference_as_percent_of_the_mean_size": 1.4, "mean_absolute_difference_in_changes_between_members_as_percent_of_their_mean_size": 83.3}}}, {"quantity": "the guest's mean stiffness against being moved alone, as a change in per cent from that of the atom that it replaces", "methods_and_checks": ["Each value is from VASP's force constants in that method, our T-matrix for one defect, and phono3py's Boltzmann equation, with our own sum over the three lowest branches. HSE06 and PBEsol take part of their force constants from r²SCAN, so the three aren't independent. Scattering by free carriers is left out, and for dopants that give them the measured added resistivity is typically four times r²SCAN's. For other impurities r²SCAN's is typically off by a factor of 1.6, either way. Both missed our pass mark of 1.5."], "members": [{"member": "a charge of +1", "note": "It's rough in r²SCAN and PBEsol, for a reason that its own record gives. In r²SCAN the guest has moved 0.9 Å off the site of the Si that it replaces, so it isn't a plain substitution.", "r²SCAN": -42.0, "PBEsol": -49.0}, {"member": "a charge of 0", "note": "It's rough in every method, for a reason that its own record gives. In r²SCAN the guest has moved 1.0 Å off the site of the Si that it replaces, so it isn't a plain substitution, and is more like an interstitial beside a vacancy.", "r²SCAN": -33.0, "HSE06": -33.0, "PBEsol": -39.0}], "agreement": {"margin": 2.0, "all methods": {"on_each_member's_sign": {"agree": 2, "disagree": 0}, "on_each_pair's_order": {"agree": 1, "disagree": 0}}, "PBEsol against r²SCAN": {"on_each_member's_sign": {"agree": 2, "disagree": 0}, "on_each_pair's_order": {"agree": 1, "disagree": 0}, "mean_difference": -6.5, "mean_absolute_difference_as_percent_of_the_mean_size": 17.3, "mean_absolute_difference_in_changes_between_members_as_percent_of_their_mean_size": 11.1}}}]}